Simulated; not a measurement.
{"material": "amorphous Al₀.₇Nb₀.₃O₁.₈ on monolayer WS₂", "family": "amorphous insulators on monolayer channels", "design": {"channel": "WS2", "host": "Al", "guest": "Nb", "share": 0.3, "nitrogen": 0}, "what": "one periodic stack of amorphous Al₀.₇Nb₀.₃O₁.₈ and monolayer WS₂, with two interfaces", "formula": "Al31Nb13W12H8O83S24", "method": "A stack is periodic, with one perfect trigonal prismatic sheet of 12 formula units between the two faces of a film of the insulator. The film was melted and quenched alone by the learned potential PET-MAD, with every mass set to 25 u, and four hydrogens on each face, which extra anions balance (two H₂O in an oxide). Restraints kept it within 21 Å, the anions apart, and each hydrogen on an anion near its face. That potential, with D3's dispersion, laid the sheet on the film and set the stack's height. Then r²SCAN+rVV10 relaxed its atoms for up to about eight steps at Γ, and r²SCAN at one other k-point lined up the sheet and the film's middle by the potentials at their atoms. The insulator's edges are medians over 6 cells of the glass alone, which PET-MAD quenched and r²SCAN relaxed. They are from PBE0 with 1/ε∞ of exact exchange, in one snapshot of PET-MAD's zero-point and 300 K vibrations. The sheet is cut from the 2H crystal, as r²SCAN+rVV10 relaxes that. Its edges are the free sheet's in HSE06, each moved as spin–orbit coupling moves r²SCAN's. The code is our DFT code, but for the crystal, the spin–orbit shifts and the glass's ε∞, which are VASP's.", "check_against_measurements": {"summary": "This method failed its check, against 20 barriers for holes by photoemission on MoS₂ and WS₂ of one or more layers. A change of insulator was 1.31 eV off (root mean square), where 0.5 was allowed and predicting no change gives 1.28. The values were 1.0 eV off, and the worst, one each of TiO₂ and ZnO, 2.5 eV. Three changes of channel on silica were 0.95 eV off, against 0.57. Six conduction edges by internal photoemission were from 0.4 eV too low to 1.4 eV too high. These figures are from before hydrogen was tethered to the anions in the melt. The channel's gap, which the barrier for electrons subtracts, is unchecked, as are the density, the permittivity and the bonds.", "properties": {}}, "caveats": ["The barriers rest on the dipoles of the film's faces, which the potential and the assumed amount of hydrogen set, and the standard errors leave that out. The potential feels no long-range field, and nothing keeps a film unpolarised. So a stack's barriers are for the film's middle, between faces whose own can differ by 2 eV. An insulator that is grown on a sheet may meet it quite differently, and its screening of the sheet's gap isn't included.", "A stack has a gap if r²SCAN gives it over 0.3 eV at its one k-point. The others are averaged in, and the mean is unsound if they are the majority.", "By our own rule, a cell is partly crystallised if its cations' strongest Bragg peak is over half a perfect crystal's. Glassy ones have 0.15 to 0.4 of it, and some lie between.", "The hybrid's gaps of these glasses can miss those of real films by about 2 eV either way. Silica's is 9.9 eV against a measured 8.9 (Afanas'ev and Stesmans, 2000).", "The quick quench leaves defects in some films, such as molecules of water, or silicon with under four anions."], "against_photoemission": "This very pair wasn't compared. In the check's Al₂O₃ on monolayer WS₂, the barrier for holes is 0.32 eV above one group's measured value. This design may miss by another amount.", "this_stack": {"electron_barrier_ev": 1.26, "hole_barrier_ev": 2.638, "r2scan_gap_at_one_k_point_ev": 2.379}, "mean_of_all_stacks": {"electron_barrier_ev": 0.764, "hole_barrier_ev": 3.139, "percent_with_a_gap": 100.0}, "partly_crystallised": false, "strongest_bragg_peak_of_the_cations": 0.178, "closest_pair_across_without_hydrogen": {"atoms": "S–O", "angstrom": 3.0}, "hydrogens_on_no_anion": 0, "quench_ps": 14.1, "structure_from_learned_potential": {"lattice_angstrom": [[10.97, 0.0, 0.0], [-5.485, 9.5, 0.0], [0.0, 0.0, 27.042]], "sites_fractional": [["W", 0.1691, 0.6771, 0.0543], ["S", 0.8367, 0.3445, 0.9973], ["S", 0.8361, 0.3447, 0.1129], ["W", 0.3375, 0.0128, 0.054], ["S", 0.0032, 0.6775, 0.9964], ["S", 0.0044, 0.6791, 0.1122], ["W", 0.1687, 0.177, 0.0541], ["S", 0.8372, 0.8455, 0.9967], ["S", 0.8373, 0.8446, 0.1121], ["W", 0.3367, 0.5126, 0.0538], ["S", 0.0024, 0.1786, 0.9973], ["S", 0.0039, 0.1778, 0.1126], ["W", 0.5049, 0.8449, 0.0539], ["S", 0.169, 0.5107, 0.9967], ["S", 0.1716, 0.5131, 0.1123], ["W", 0.5046, 0.3451, 0.0544], ["S", 0.1703, 0.0115, 0.9964], ["S", 0.1703, 0.0113, 0.1116], ["W", 0.6702, 0.6776, 0.0545], ["S", 0.3367, 0.344, 0.9965], ["S", 0.3358, 0.3452, 0.1104], ["W", 0.8373, 0.0116, 0.0548], ["S", 0.5042, 0.6783, 0.9963], ["S", 0.503, 0.6783, 0.1118], ["W", 0.6699, 0.1784, 0.0548], ["S", 0.3363, 0.8442, 0.9968], ["S", 0.3387, 0.8459, 0.1104], ["W", 0.8369, 0.5115, 0.0549], ["S", 0.5045, 0.1794, 0.9968], ["S", 0.5026, 0.1782, 0.1122], ["W", 0.0034, 0.8442, 0.0541], ["S", 0.6706, 0.5111, 0.9968], ["S", 0.6698, 0.5115, 0.1126], ["W", 0.0033, 0.3449, 0.0552], ["S", 0.672, 0.013, 0.997], ["S", 0.6697, 0.0111, 0.1123], ["O", 0.4803, 0.0462, 0.4161], ["Al", 0.9361, 0.7192, 0.55], ["O", 0.0552, 0.2863, 0.5968], ["Nb", 0.5636, 0.9065, 0.5874], ["O", 0.3051, 0.8628, 0.3406], ["O", 0.7632, 0.4635, 0.3569], ["Al", 0.0792, 0.3119, 0.6648], ["O", 0.4387, 0.3507, 0.3237], ["Al", 0.3179, 0.0985, 0.5743], ["Al", 0.3759, 0.3513, 0.3843], ["O", 0.3559, 0.493, 0.5602], ["O", 0.7113, 0.9124, 0.6504], ["Al", 0.0632, 0.539, 0.5323], ["O", 0.7242, 0.0695, 0.7567], ["Al", 0.4051, 0.294, 0.6686], ["O", 0.9479, 0.0178, 0.4203], ["Al", 0.1134, 0.0483, 0.8476], ["Nb", 0.089, 0.7433, 0.8245], ["O", 0.2561, 0.8135, 0.8595], ["Al", 0.1919, 0.587, 0.4258], ["O", 0.5486, 0.8377, 0.3622], ["O", 0.7504, 0.3152, 0.7971], ["O", 0.0352, 0.4017, 0.4198], ["Nb", 0.2831, 0.9557, 0.7117], ["Nb", 0.7659, 0.343, 0.306], ["O", 0.7162, 0.7562, 0.3667], ["Al", 0.0467, 0.7708, 0.4578], ["O", 0.4137, 0.8787, 0.625], ["O", 0.1172, 0.4711, 0.6882], ["O", 0.4091, 0.3677, 0.2192], ["O", 0.5868, 0.4486, 0.6604], ["O", 0.0197, 0.7145, 0.6042], ["O", 0.9181, 0.5859, 0.8544], ["O", 0.2117, 0.023, 0.2504], ["O", 0.9931, 0.6381, 0.5072], ["Al", 0.3352, 0.6382, 0.5318], ["O", 0.2663, 0.1812, 0.4123], ["O", 0.5513, 0.4123, 0.5463], ["Nb", 0.8159, 0.0402, 0.7024], ["Al", 0.2342, 0.3274, 0.5856], ["O", 0.0283, 0.1541, 0.6982], ["O", 0.451, 0.8301, 0.5338], ["O", 0.6483, 0.2628, 0.7038], ["Al", 0.0163, 0.8466, 0.6426], ["O", 0.8839, 0.5117, 0.6889], ["O", 0.8664, 0.9356, 0.7402], ["Nb", 0.3709, 0.1018, 0.4493], ["O", 0.5979, 0.4178, 0.8563], ["O", 0.9387, 0.3583, 0.5236], ["O", 0.1047, 0.6853, 0.4138], ["O", 0.225, 0.9023, 0.7733], ["Al", 0.7508, 0.5622, 0.6939], ["O", 0.7884, 0.4144, 0.4569], ["O", 0.2079, 0.9362, 0.4488], ["O", 0.5055, 0.0236, 0.906], ["O", 0.4014, 0.111, 0.5173], ["O", 0.6413, 0.1638, 0.3235], ["Al", 0.7592, 0.7915, 0.6163], ["Al", 0.7983, 0.3376, 0.6639], ["Nb", 0.5991, 0.1391, 0.7566], ["O", 0.046, 0.0925, 0.8976], ["O", 0.5229, 0.3436, 0.4194], ["O", 0.5745, 0.6407, 0.2809], ["Nb", 0.713, 0.4964, 0.4221], ["Nb", 0.2496, 0.8791, 0.2678], ["Al", 0.6244, 0.049, 0.2705], ["O", 0.6926, 0.438, 0.2616], ["O", 0.8699, 0.2268, 0.6684], ["O", 0.4404, 0.2211, 0.6148], ["O", 0.2163, 0.7618, 0.2117], ["Al", 0.8317, 0.0303, 0.4619], ["Al", 0.8951, 0.2064, 0.5597], ["O", 0.022, 0.8638, 0.835], ["O", 0.0567, 0.6257, 0.7697], ["O", 0.9404, 0.361, 0.3165], ["O", 0.787, 0.1534, 0.4491], ["O", 0.2209, 0.9489, 0.6113], ["O", 0.7151, 0.0879, 0.5743], ["O", 0.8883, 0.7135, 0.4226], ["O", 0.4802, 0.1032, 0.8105], ["O", 0.7625, 0.6704, 0.5647], ["O", 0.3523, 0.1544, 0.7108], ["O", 0.2801, 0.0798, 0.8772], ["O", 0.9235, 0.0855, 0.5213], ["Al", 0.4321, 0.8893, 0.3847], ["Nb", 0.5716, 0.5842, 0.5319], ["Al", 0.0551, 0.042, 0.7384], ["O", 0.0405, 0.9478, 0.3494], ["O", 0.6871, 0.8608, 0.4592], ["O", 0.5969, 0.7416, 0.583], ["O", 0.2688, 0.3271, 0.6499], ["Al", 0.0774, 0.3843, 0.3573], ["Al", 0.8931, 0.8505, 0.3865], ["O", 0.1976, 0.1601, 0.5584], ["Al", 0.0655, 0.5855, 0.7075], ["Al", 0.1446, 0.6994, 0.3502], ["O", 0.6931, 0.9412, 0.2766], ["O", 0.0109, 0.8725, 0.5122], ["Al", 0.0992, 0.1068, 0.3801], ["Al", 0.2166, 0.778, 0.6144], ["O", 0.4659, 0.9779, 0.7199], ["Nb", 0.5349, 0.4591, 0.2713], ["O", 0.7571, 0.3618, 0.6047], ["O", 0.2012, 0.6372, 0.5759], ["O", 0.1565, 0.2798, 0.3576], ["O", 0.3747, 0.7424, 0.4262], ["Al", 0.6413, 0.8018, 0.3155], ["Nb", 0.544, 0.7149, 0.4221], ["Al", 0.8881, 0.3264, 0.4591], ["O", 0.0817, 0.7235, 0.2948], ["O", 0.9424, 0.926, 0.6019], ["O", 0.139, 0.1228, 0.791], ["Al", 0.6065, 0.3682, 0.6014], ["O", 0.7322, 0.2145, 0.2391], ["O", 0.4605, 0.6344, 0.489], ["O", 0.1937, 0.5607, 0.4898], ["O", 0.0895, 0.9383, 0.6973], ["O", 0.433, 0.5285, 0.3963], ["O", 0.4458, 0.9699, 0.2561], ["O", 0.8243, 0.7262, 0.6636], ["O", 0.6484, 0.5968, 0.4665], ["Al", 0.3847, 0.9976, 0.8609], ["Nb", 0.7566, 0.4754, 0.8152], ["Al", 0.0238, 0.0159, 0.5456], ["O", 0.1947, 0.5678, 0.356], ["O", 0.7283, 0.5556, 0.7589], ["O", 0.1812, 0.7572, 0.6806], ["H", 0.3894, 0.3776, 0.1848], ["H", 0.7647, 0.2418, 0.2057], ["H", 0.2942, 0.7927, 0.1889], ["H", 0.276, 0.1169, 0.2388], ["H", 0.5105, 0.3294, 0.8557], ["H", 0.9709, 0.1121, 0.8931], ["H", 0.2699, 0.0874, 0.9125], ["H", 0.5035, 0.9413, 0.9188]]}, "structure_after_r2scan": {"lattice_angstrom": [[10.97, 0.0, 0.0], [-5.485, 9.5, 0.0], [0.0, 0.0, 27.042]], "sites_fractional": [["W", 0.1699, 0.7302, 0.0578], ["S", 0.8373, 0.3979, 0.9994], ["S", 0.8377, 0.3971, 0.1155], ["W", 0.3382, 0.0648, 0.0573], ["S", 0.0041, 0.7304, 0.9994], ["S", 0.0043, 0.7312, 0.116], ["W", 0.1702, 0.2301, 0.0566], ["S", 0.8376, 0.8972, 0.9994], ["S", 0.8379, 0.897, 0.1157], ["W", 0.3374, 0.5652, 0.0567], ["S", 0.0033, 0.23, 0.999], ["S", 0.0051, 0.2307, 0.1154], ["W", 0.5043, 0.8978, 0.0574], ["S", 0.1699, 0.5644, 0.9991], ["S", 0.1702, 0.5626, 0.115], ["W", 0.505, 0.3976, 0.0571], ["S", 0.1712, 0.0634, 0.9991], ["S", 0.1711, 0.0647, 0.1151], ["W", 0.6709, 0.731, 0.0576], ["S", 0.3379, 0.3976, 0.9988], ["S", 0.3369, 0.398, 0.1138], ["W", 0.8382, 0.0639, 0.0577], ["S", 0.5051, 0.732, 0.9991], ["S", 0.5031, 0.7308, 0.1154], ["W", 0.6709, 0.2308, 0.0573], ["S", 0.3358, 0.8961, 0.9999], ["S", 0.3379, 0.8986, 0.1153], ["W", 0.8378, 0.5646, 0.0577], ["S", 0.5048, 0.2309, 0.999], ["S", 0.5047, 0.2313, 0.1154], ["W", 0.0042, 0.8969, 0.0574], ["S", 0.6719, 0.565, 0.9994], ["S", 0.6704, 0.564, 0.1157], ["W", 0.0039, 0.3966, 0.0572], ["S", 0.6725, 0.0644, 0.9999], ["S", 0.671, 0.0642, 0.1156], ["O", 0.4801, 0.0295, 0.4148], ["Al", 0.9362, 0.7071, 0.5489], ["O", 0.0537, 0.2727, 0.5961], ["Nb", 0.5628, 0.8934, 0.5873], ["O", 0.3051, 0.8455, 0.3381], ["O", 0.7554, 0.4462, 0.3552], ["Al", 0.076, 0.2975, 0.6644], ["O", 0.4377, 0.3287, 0.3238], ["Al", 0.3177, 0.0856, 0.5731], ["Al", 0.3729, 0.3333, 0.3838], ["O", 0.3551, 0.4794, 0.56], ["O", 0.7088, 0.8988, 0.6488], ["Al", 0.0624, 0.5258, 0.5319], ["O", 0.7258, 0.0591, 0.7566], ["Al", 0.4034, 0.2814, 0.6681], ["O", 0.9462, 0.0021, 0.4195], ["Al", 0.1102, 0.0388, 0.8473], ["Nb", 0.0925, 0.7358, 0.8238], ["O", 0.2599, 0.8085, 0.8588], ["Al", 0.1927, 0.5739, 0.4252], ["O", 0.5445, 0.817, 0.3605], ["O", 0.7509, 0.306, 0.7965], ["O", 0.0366, 0.3876, 0.4193], ["Nb", 0.2841, 0.9428, 0.7107], ["Nb", 0.7669, 0.3258, 0.3057], ["O", 0.7147, 0.7394, 0.366], ["Al", 0.0461, 0.7552, 0.456], ["O", 0.4134, 0.8659, 0.6253], ["O", 0.1132, 0.4562, 0.6883], ["O", 0.4007, 0.3405, 0.2196], ["O", 0.5855, 0.4358, 0.6599], ["O", 0.0188, 0.702, 0.6032], ["O", 0.9211, 0.578, 0.8542], ["O", 0.204, 0.9819, 0.2374], ["O", 0.9936, 0.6255, 0.5063], ["Al", 0.335, 0.6242, 0.5315], ["O", 0.2648, 0.1625, 0.4119], ["O", 0.5513, 0.3993, 0.5456], ["Nb", 0.8129, 0.0265, 0.7015], ["Al", 0.2327, 0.3138, 0.5852], ["O", 0.0249, 0.1398, 0.6977], ["O", 0.4501, 0.8152, 0.5336], ["O", 0.647, 0.2485, 0.7034], ["Al", 0.013, 0.8319, 0.6421], ["O", 0.8825, 0.4986, 0.6881], ["O", 0.8642, 0.9207, 0.7382], ["Nb", 0.3715, 0.0853, 0.4484], ["O", 0.6011, 0.4078, 0.8558], ["O", 0.9383, 0.3449, 0.5226], ["O", 0.1043, 0.6704, 0.4117], ["O", 0.2218, 0.8908, 0.772], ["Al", 0.7499, 0.5497, 0.6938], ["O", 0.7907, 0.4014, 0.4551], ["O", 0.2083, 0.9192, 0.4484], ["O", 0.5062, 0.0305, 0.9078], ["O", 0.4017, 0.0968, 0.5164], ["O", 0.6492, 0.147, 0.3251], ["Al", 0.7573, 0.7778, 0.6153], ["Al", 0.7969, 0.324, 0.6638], ["Nb", 0.6007, 0.1291, 0.7574], ["O", 0.0419, 0.0877, 0.8958], ["O", 0.5206, 0.3262, 0.42], ["O", 0.5713, 0.617, 0.2807], ["Nb", 0.7107, 0.4801, 0.421], ["Nb", 0.2542, 0.8534, 0.263], ["Al", 0.6288, 0.0334, 0.2715], ["O", 0.6862, 0.4112, 0.2598], ["O", 0.8677, 0.2122, 0.6671], ["O", 0.4385, 0.2096, 0.6139], ["O", 0.2428, 0.7266, 0.2125], ["Al", 0.8301, 0.0148, 0.4614], ["Al", 0.8932, 0.1929, 0.559], ["O", 0.0228, 0.8537, 0.8355], ["O", 0.0548, 0.6143, 0.7694], ["O", 0.9433, 0.35, 0.317], ["O", 0.7859, 0.1385, 0.4485], ["O", 0.2218, 0.9357, 0.6098], ["O", 0.713, 0.0747, 0.5731], ["O", 0.8877, 0.6986, 0.4214], ["O", 0.4779, 0.0939, 0.8101], ["O", 0.7622, 0.6568, 0.5637], ["O", 0.352, 0.1413, 0.7096], ["O", 0.2765, 0.0714, 0.8771], ["O", 0.9217, 0.0717, 0.5207], ["Al", 0.4306, 0.8728, 0.3829], ["Nb", 0.5709, 0.5704, 0.5309], ["Al", 0.0534, 0.0275, 0.7374], ["O", 0.0387, 0.9328, 0.3482], ["O", 0.6852, 0.8452, 0.4583], ["O", 0.5954, 0.7274, 0.5816], ["O", 0.2665, 0.3137, 0.6495], ["Al", 0.0809, 0.3709, 0.3569], ["Al", 0.8918, 0.8352, 0.3855], ["O", 0.1966, 0.1469, 0.5578], ["Al", 0.0638, 0.5729, 0.7074], ["Al", 0.1454, 0.6829, 0.3481], ["O", 0.6927, 0.9212, 0.276], ["O", 0.0095, 0.8599, 0.5111], ["Al", 0.0985, 0.0906, 0.3797], ["Al", 0.216, 0.765, 0.6138], ["O", 0.466, 0.9664, 0.7209], ["Nb", 0.5309, 0.4353, 0.2707], ["O", 0.7551, 0.3475, 0.6043], ["O", 0.2003, 0.6237, 0.5755], ["O", 0.1598, 0.2658, 0.3581], ["O", 0.3751, 0.7288, 0.4256], ["Al", 0.6383, 0.7802, 0.3143], ["Nb", 0.5433, 0.6989, 0.421], ["Al", 0.8882, 0.3116, 0.458], ["O", 0.0853, 0.7026, 0.2912], ["O", 0.9408, 0.9123, 0.601], ["O", 0.1359, 0.1095, 0.7899], ["Al", 0.6056, 0.356, 0.6011], ["O", 0.7399, 0.1975, 0.2403], ["O", 0.4577, 0.6166, 0.4879], ["O", 0.1932, 0.5487, 0.4894], ["O", 0.0895, 0.926, 0.6959], ["O", 0.4346, 0.5121, 0.3956], ["O", 0.4514, 0.9612, 0.2566], ["O", 0.8224, 0.7125, 0.6627], ["O", 0.65, 0.5827, 0.4659], ["Al", 0.3843, 0.9929, 0.8618], ["Nb", 0.7609, 0.4681, 0.8153], ["Al", 0.0228, 0.0026, 0.545], ["O", 0.1984, 0.5537, 0.3556], ["O", 0.7311, 0.5467, 0.7587], ["O", 0.18, 0.7436, 0.6799], ["H", 0.3736, 0.3701, 0.1895], ["H", 0.7453, 0.2241, 0.2062], ["H", 0.3257, 0.7634, 0.1919], ["H", 0.265, 0.0808, 0.2302], ["H", 0.515, 0.3186, 0.8522], ["H", 0.9791, 0.1227, 0.8895], ["H", 0.2772, 0.0969, 0.9114], ["H", 0.5285, 0.9599, 0.9173]]}, "definitions": "The barrier for holes is the channel's valence edge less the insulator's, and that for electrons is the insulator's conduction edge less the channel's. By our own rule, the glass's valence edge passes over one filled level for every 20 anions, which in oxides usually puts it 0.2 to 0.7 eV under the highest, and with nitrogen can put it further. Its conduction edge passes over up to as many empty levels that are spread over fewer than ten atoms.", "run_times": ["r²SCAN and HSE06 on the channel in our DFT code, 2 runs (3 to 12 atoms): 22 to 28 s each on 16 vCPUs (AMD EPYC, Intel Xeon).", "melt, quench and vibrations of the glass with PET-MAD, 6 runs (112 atoms): 2,189 to 4,916 s each on 4 vCPUs (AMD EPYC).", "r²SCAN relaxation of the glass in our DFT code, 6 runs (112 atoms): 214 to 673 s each on 16 vCPUs (AMD EPYC, Intel Xeon).", "levels of the glass in our DFT code, once with HSE06 and twice with dielectric-dependent PBE0, 6 runs (112 atoms): 176 to 560 s each on 16 vCPUs (AMD EPYC, Intel Xeon).", "melt and quench of the film with PET-MAD, 16 runs (135 atoms): 810 to 2,739 s each on 4 vCPUs (AMD EPYC, Intel Xeon).", "relaxation of the sheet on the film with PET-MAD and D3, 16 runs (171 atoms): 274 to 690 s each on 4 vCPUs (AMD EPYC, Intel Xeon).", "r²SCAN+rVV10 relaxation of the stack in our DFT code, 16 runs (171 atoms): 51 to 318 s each on 16 vCPUs (AMD EPYC, Intel Xeon)."]}